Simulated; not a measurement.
{"formula": "CsMn4O8", "space_group": "C2/m", "property": "refractive index and optical absorption", "method": {"name": "r²SCAN+U by independent particles, moved to HSE06's gap, without excitons, local fields, phonons or spin–orbit coupling", "program": "dft", "known_error": "We have no test on magnets, and in our tests on 54 other crystals with direct gaps over 1.2 eV, it missed the refractive index measured below the gap by 3% on average."}, "notes": ["HSE06 can hold up moments and open a false gap in a compound that is really a metal, as many with one d electron or a mixed valence are.", "The onsets share the error of HSE06's gap. In our tests on 44 magnetic insulators of 3d metals, HSE06 missed the measured gap, mostly an edge of absorption, by 0.7 eV on average, and was usually too wide.", "Coordinates of k are in the reciprocal axes of the conventional cell.", "The remaining notes are on the crystal's structure and ground state.", "In our tests on oxides, the gap in r²SCAN with a U missed measured ones by 0.5 eV on average, and was about as often too wide as too narrow.", "r²SCAN+U can choose the wrong magnetic order, or give one to a crystal that really has none."], "caution": "Some of these results are doubtful; see the notes after them.", "values": {"refractive_index_at_long_wavelengths": 2.04, "electronic_permittivity": 4.17, "refractive_index_at_589_nm": 2.18, "refractive_index_at_589_nm_by_polarisation": {"nearly perpendicular to the ab plane": 1.84, "at 5° from a": 2.32, "along b": 2.38}, "birefringence_at_long_wavelengths": 0.402, "birefringence_at_589_nm": 0.546, "abbe_number": null, "onset_of_direct_absorption_at_1_per_μm_eV": 2.47, "onset_above_band_gap_eV": 0.71, "onset_of_direct_absorption_at_10_per_μm_eV": 4.2, "direct_absorption_at_589_nm_per_μm": 0, "efficiency_of_an_ideal_solar_cell_0.5_μm_thick_by_direct_absorption_percent": 8.6}, "structure": {"cell": {"a": 10.14, "b": 5.711, "c": 7.946, "beta": 113.66}, "sites": [["Cs", "2a", 0, 0, 0], ["Mn", "2c", 0, 0, 0.5], ["Mn", "2d", 0, 0.5, 0.5], ["Mn", "4f", 0.25, 0.25, 0.5], ["O", "4i", 0.2074, 0, 0.6344], ["O", "4i", 0.2725, 0, 0.36], ["O", "8j", 0.0441, 0.2463, 0.3692]], "relaxed_in": "r²SCAN+U (U = 1.7 eV on Mn)", "starting_structure": "a calculated one, made by putting other elements into a structure from the Materials Project or the Crystallography Open Database and relaxing it with the learned potential PET-OMat"}, "ground_state": {"method": "r²SCAN+U", "program": "dft", "energy_above_hull_meV_per_atom": 15, "magnetic_order": "ferrimagnetic", "kind_of_order_is_decided_in_this_method": false}, "notes_on_the_results": {"notes": ["Every transition is moved up by 1.35 eV, which makes the least direct gap 2.47 eV, as in HSE06. The band gap in HSE06 is 1.76 eV, and without a phonon or the flip of a spin nothing is absorbed between the two.", "The transition across r²SCAN+U's least direct gap, at a point near k = (0.02, 0.37, 0.49), is weak: its Kane energy 2|p|²/m is 0.21 eV, as a mean over polarisations. The first transition at that point whose mean Kane energy is 1 eV or more lies 2.63 eV higher.", "Some polarisation reaches 1 per μm at 2.47 eV, and at 3.63 eV all of them do, a spread of 1.16 eV. The first polarisation lies at 5° from a and the last at 50° from c, 69° apart.", "Up to 9 eV, the mean ε₂, smoothed by 0.1 eV, has peaks of 1.4 at 2.7 eV, 5.4 at 5.1 eV, 4.7 at 6.8 eV and 4.2 at 7.6 eV.", "The mean index rises by 0.2197 from 656 to 486 nm, for an Abbe number of 5.4, which doesn't count, since the crystal absorbs at or near those wavelengths.", "The mean indices, the absorption, its onsets and the efficiency are from n and k averaged over the three principal polarisations, whose permittivities are the eigenvalues of the complex tensor. The electronic permittivity is the mean of those eigenvalues in the static limit, and so needn't be the mean index squared.", "Sunlight (AM1.5G) offers 20.8 mA/cm² above the band gap of 1.76 eV, of which a film 500 nm thick on a mirror, with no reflection at its front, absorbs 6.5 by direct transitions. With only the radiative loss of a perfect absorber with that gap, a film's efficiency would be 8.6%. That is as uncertain as the absorption near the edge.", "The shift exceeds the gap that it corrects, so the strength of the absorption near the edge is uncertain. Where that absorption is strong, the index is uncertain too, even at long wavelengths. In a magnet one shift for all transitions is crude, and those within an ion's own shell, which colour many such crystals, are missing.", "The remaining notes are on the crystal's structure and ground state.", "The magnetic order is undecided, since the lowest states are too close to rank with confidence."]}, "run_times": {"this_property": ["HSE06 single point with band energies (13 atoms, 30 k-points, bands at 7 k-points, spin-polarised): 34 s on 16 vCPUs (AMD EPYC).", "r²SCAN+U single point with independent-particle optics (13 atoms, 240 k-points, 125 bands, k·p interpolation between the k-points, spin-polarised): 53 s on 16 vCPUs (AMD EPYC).", "r²SCAN+U single point with independent-particle optics (13 atoms, 240 k-points, 1 k-point for the optics, 38 empty bands, spin-polarised): 77 s on 16 vCPUs (Intel Xeon).", "Together these used 44 vCPU-minutes."]}}